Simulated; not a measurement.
{"formula": "TiSi2", "space_group": "Fddd", "property": "dilute substitutional solute", "of": {"solute": "Ta"}, "method": {"name": "r²SCAN supercell, relaxed in a fixed cell and corrected for its strain", "program": "dft", "known_error": "In pure non-magnetic metals, plain r²SCAN missed 22 measured heats of solution by 0.13 eV on average and up to 0.5, 32 changes of volume by 0.6 Å³ and up to 3.8, with transition metals' the worst, and 18 bindings with a vacancy by 0.07 eV and up to 0.2, and all three heats at saturation were 0.3 to 0.7 eV too high; no compound was checked."}, "notes": ["One atom of Ta took the place of one of Ti or Si in a supercell of 48 atoms that repeats every 9.5 Å, and the atoms were relaxed in the fixed cell. Each of two unlike sites was calculated.", "No site between the atoms was calculated. Each relaxation kept its starting symmetry, so a lower form with less would have been missed. Zero-point motion and the entropy of vibrations are left out.", "The remaining notes are on the crystal's structure and ground state.", "A real form can lie above another if it is made at high pressure or temperature. DFT can also misrank two forms, as r²SCAN puts rutile above anatase, and hcp Co above bcc."], "structure": {"origin_choice": 2, "cell": {"a": 4.777, "b": 8.229, "c": 8.523}, "sites": [["Ti", "8a", 0.125, 0.125, 0.125], ["Si", "16f", 0.125, 0.4624, 0.125]], "relaxed_in": "r²SCAN", "starting_structure": "a measured one from the Crystallography Open Database"}, "values": {"replaces": "Ti", "heat_of_solution_from_its_element_eV": -1.5, "chemical_potential_of_the_replaced_atom_for_that_heat_from_its_element_eV": -1.59, "heat_of_solution_at_saturation_eV": -0.06, "change_of_volume_Å3_per_solute_atom": 1.1}, "ground_state": {"method": "r²SCAN", "program": "dft", "energy_above_hull_meV_per_atom": 23, "magnetic_order": "none"}, "notes_on_the_results": {"notes": ["Its heat of solution on Ti is −1.50 eV, counted from bcc Ta (space group Im-3m), so dissolving it gives off heat. That is for the growth of the host that favours the solute most, with a chemical potential, counted from the element at 0 K, of −1.59 eV for Ti, in equilibrium with elemental Si. It would be 1.54 eV on Si, in the growth that favours each. At saturation the heat on Ti is −0.06 eV, with chemical potentials, counted from the elements at 0 K, of −1.44 eV for Ta and −1.59 eV for Ti, in equilibrium with solid TiTa₂Si₆ from Alexandria. With little or no cost even then, it may dissolve far beyond the dilute limit, or form a compound that isn't listed.", "Relaxing moves the nearest atoms: 10 Si by 0.02 Å outwards on average. By the cell's stress and the host's bulk modulus, each atom of Ta would swell the crystal by 1.1 Å³, or 8% of a mean atom's volume. The Ta has next to no moment.", "The remaining notes are on the crystal's structure and ground state.", "The crystal lies 23 meV per atom above another structure of this formula, one from the Materials Project in space group Cmcm."]}, "run_times": {"this_property": ["Choice of a supercell: 3 s on 16 vCPUs (Intel Xeon).", "r²SCAN single point, 3 runs (6 atoms, 12×12×12 k-mesh): 8 to 13 s each on 4 vCPUs, summing to 33 s.", "r²SCAN single point, 4 runs (48 atoms): from 37 s (3×3×3 k-mesh, spin-polarised) to 89 s (6×6×6 k-mesh) on 16 vCPUs, summing to 4.1 min.", "r²SCAN relaxation in a fixed cell, 4 runs (48 atoms, 3×3×3 k-mesh): from 18 s (4 steps) to 28 s (5 steps) on 16 vCPUs, summing to 93 s.", "Together these used 94 vCPU-minutes.", "Its runs, timed or not, include those on the perfect crystal, but not any shared ones behind its elements' energies and its competing phases."]}}